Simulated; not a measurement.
{"formula": "CuPtPS2", "space_group": "Cmc2_1", "property": "Raman spectrum", "method": {"name": "harmonic modes at Γ, from force constants, Born charges and Raman tensors by perturbation theory in r²SCAN, with Placzek's formula for a powder's areas at 532 nm and 300 K, off resonance", "program": "The DFT code, with our own scripts for the modes, their symmetries and their areas", "known_error": "In our tests on 40 insulators, half of 110 measured Raman lines were met within 1.4%, and nine in ten within 7%."}, "notes": ["Strongest means of largest area. Widths aren't calculated, and a narrow line may stand taller.", "Only a few kinds of bond are examined in naming a mode's motion, so it may also stretch others.", "Copper's filled 3d levels lie too high in r²SCAN, which often makes the gap far too narrow, so the electrons' response may be several times too large.", "Stability away from Γ wasn't calculated.", "The values leave out spin–orbit coupling.", "The remaining notes are on the crystal's structure and ground state.", "r²SCAN puts Cu's and Ag's filled d levels too high, so such a compound's gap is typically 0.6 to 1.1 eV too narrow, and can close."], "caution": "Some of these results are doubtful; see the notes after them.", "values": {"lines_allowed_by_symmetry": 27, "strongest_line_cm-1": null, "strongest_line_percent_of_area": null, "strongest_line_efficiency_1e-9_per_cm_per_sr": null, "total_efficiency_1e-9_per_cm_per_sr": null, "lines": [{"frequency_cm-1": 87, "symmetry": "A2", "area_percent_of_strongest": null, "kinetic_energy_and_motion": "Cu 81%, S 17%"}, {"frequency_cm-1": 90, "symmetry": "B2", "area_percent_of_strongest": null, "kinetic_energy_and_motion": "Cu 68%, S 16%, Pt 16%"}, {"frequency_cm-1": 94, "symmetry": "B1", "area_percent_of_strongest": null, "kinetic_energy_and_motion": "Cu 64%, Pt 24%"}, {"frequency_cm-1": 106, "symmetry": "A2", "area_percent_of_strongest": null, "kinetic_energy_and_motion": "Pt 84%"}, {"frequency_cm-1": 117, "symmetry": "A1", "area_percent_of_strongest": null, "kinetic_energy_and_motion": "Cu 58%, Pt 27%"}, {"frequency_cm-1": 121, "symmetry": "A1", "area_percent_of_strongest": null, "kinetic_energy_and_motion": "Cu 64%, Pt 25%"}, {"frequency_cm-1": 149, "symmetry": "B2", "area_percent_of_strongest": null, "kinetic_energy_and_motion": "Pt 74%, Cu 24%"}, {"frequency_cm-1": 155, "symmetry": "A1", "area_percent_of_strongest": null, "kinetic_energy_and_motion": "Pt 61%, Cu 35%"}, {"frequency_cm-1": 167, "symmetry": "B2", "area_percent_of_strongest": null, "kinetic_energy_and_motion": "Cu 70%, Pt 25%"}, {"frequency_cm-1": 256, "symmetry": "B2", "area_percent_of_strongest": null, "kinetic_energy_and_motion": "S 62%, P 24%"}, {"frequency_cm-1": 262, "symmetry": "B1", "area_percent_of_strongest": null, "kinetic_energy_and_motion": "S 78%, Cu 16%; stretches Cu–S"}, {"frequency_cm-1": 263, "symmetry": "A1", "area_percent_of_strongest": null, "kinetic_energy_and_motion": "S 54%, P 34%"}, {"frequency_cm-1": 266, "symmetry": "A2", "area_percent_of_strongest": null, "kinetic_energy_and_motion": "S 88%; stretches Cu–S"}, {"frequency_cm-1": 270, "symmetry": "A2", "area_percent_of_strongest": null, "kinetic_energy_and_motion": "S 81%; stretches Cu–S"}, {"frequency_cm-1": 287, "symmetry": "B1", "area_percent_of_strongest": null, "kinetic_energy_and_motion": "S 86%"}, {"frequency_cm-1": 295, "symmetry": "A1", "area_percent_of_strongest": null, "kinetic_energy_and_motion": "S 81%; stretches Cu–S"}, {"frequency_cm-1": 308, "symmetry": "B2", "area_percent_of_strongest": null, "kinetic_energy_and_motion": "S 75%; stretches Cu–S"}, {"frequency_cm-1": 331, "symmetry": "B2", "area_percent_of_strongest": null, "kinetic_energy_and_motion": "S 91%; stretches Cu–S"}, {"frequency_cm-1": 335, "symmetry": "A1", "area_percent_of_strongest": null, "kinetic_energy_and_motion": "S 77%; stretches Cu–S"}, {"frequency_cm-1": 356, "symmetry": "A1", "area_percent_of_strongest": null, "kinetic_energy_and_motion": "S 90%; stretches Cu–S"}, {"frequency_cm-1": 358, "symmetry": "B2", "area_percent_of_strongest": null, "kinetic_energy_and_motion": "S 82%; stretches Cu–S"}, {"frequency_cm-1": 358, "symmetry": "B1", "area_percent_of_strongest": null, "kinetic_energy_and_motion": "P 76%, Pt 15%"}, {"frequency_cm-1": 360, "symmetry": "A2", "area_percent_of_strongest": null, "kinetic_energy_and_motion": "P 87%"}, {"frequency_cm-1": 377, "symmetry": "A1", "area_percent_of_strongest": null, "kinetic_energy_and_motion": "P 78%, S 15%"}, {"frequency_cm-1": 437, "symmetry": "B2", "area_percent_of_strongest": null, "kinetic_energy_and_motion": "P 82%, S 17%"}, {"frequency_cm-1": 455, "symmetry": "A1", "area_percent_of_strongest": null, "kinetic_energy_and_motion": "P 57%, S 42%; stretches P–S"}, {"frequency_cm-1": 481, "symmetry": "B2", "area_percent_of_strongest": null, "kinetic_energy_and_motion": "P 67%, S 32%; stretches P–S"}], "optical_modes_by_where_symmetry_allows_them": {"Raman": "5A2", "Raman and infrared": "9A1 + 4B1 + 9B2"}, "mean_electronic_permittivity": 17.58}, "structure": {"cell": {"a": 3.684, "b": 15.705, "c": 5.734}, "sites": [["Cu", "4a", 0, 0.0501, 0], ["Pt", "4a", 0, 0.3177, 0.017], ["P", "4a", 0, 0.2685, 0.4093], ["S", "4a", 0, 0.0846, 0.621], ["S", "4a", 0, 0.3784, 0.628]], "relaxed_in": "r²SCAN", "starting_structure": "a calculated one, made by putting other elements into a structure from the Materials Project or the Crystallography Open Database and relaxing it with the learned potential PET-OMat"}, "ground_state": {"method": "r²SCAN", "program": "dft", "energy_above_hull_meV_per_atom": 0, "magnetic_order": "none"}, "notes_on_the_results": {"notes": ["In r²SCAN the crystal has almost no gap, so any laser would be in resonance.", "In r²SCAN the least direct gap is only 0.69 eV, under our limit of 0.7 eV, below which a response of third order depends strongly on the gap, and may not be converged. So the lines' areas are unsettled, and nothing that rests on them counts as a value.", "By the unsettled areas, the line of largest area, at 356 cm⁻¹ and of symmetry A1, has an efficiency of 59561 × 10⁻⁹ per cm and steradian, and 48% of the area of all the transverse lines. Together, they have 124072 × 10⁻⁹ per cm and steradian.", "In the vibration at 356 cm⁻¹, with the largest move of an atom taken as 0.1 Å, the first-order changes of length include +0.02 to +0.10 Å for Cu–S (2.23 to 2.28 Å long, and changing most at 2.23), −0.01 to +0.03 Å for Pt–P (2.37 to 2.38 Å long) and −0.07 to −0.04 Å for Pt–S (2.43 to 2.47 Å long, and changing most at 2.47).", "For the three strongest lines by the unsettled areas, the sites with at least 15% of the kinetic energy are: S1 (80%) in the A1 line at 356 cm⁻¹; S2 (42%) and S1 (39%) in the A2 line at 270 cm⁻¹; P (57%) and S2 (40%) in the A1 line at 455 cm⁻¹. An element's sites are numbered in the structure's order.", "With a least direct gap of only 0.69 eV in r²SCAN, the Raman strengths are rough, and in our test a gap of 1.2 eV gave ZnO the wrong strongest line. They grow fast as a gap narrows, so any error in the gap shows in them, and a laser of 2.33 eV that is near the real gap, or above it, gives other strengths, by resonance.", "Polar modes are given at their transverse frequencies, with only the Raman area that is scattered within about 15 cm⁻¹ of those. Their longitudinal and oblique waves scatter at other frequencies, up to 490 cm⁻¹, and are left out of the lines, the total and the shares."]}, "run_times": {"this_property": ["r²SCAN DFPT Γ-point phonons, permittivity and Born charges with their ground state (10 atoms, 240 k-points, 1,080-point k-mesh for the density and further k-points of its own for the field's response): 2.1 min on 16 vCPUs (AMD EPYC).", "r²SCAN DFPT Raman tensors and χ⁽²⁾ with their ground state (10 atoms, 48 k-points, 750-point k-mesh for the density and further k-points of its own for the field's response): 13 min on 16 vCPUs (AMD EPYC).", "Together these used 4.0 vCPU-hours."]}}